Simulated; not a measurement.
{"formula": "CuCoSnS4", "space_group": "Imma", "property": "Seebeck coefficient against doping and temperature", "of": {"carriers": "electrons"}, "method": {"name": "Boltzmann equation at a constant relaxation time, on HSE06's bands with spin–orbit coupling, as our own script fitted them to its levels and r²SCAN's", "program": "The DFT code and BoltzTraP2 26.3.1", "known_error": "In our tests on 16 doped crystals with gaps under 1 eV in r²SCAN, it missed 66 measured coefficients by 20 μV/K in the median, and nine in ten by under 70."}, "notes": ["BoltzTraP2 interpolated the bands from 355 k-points that symmetry leaves distinct, and misses further points near the edges by about 2 meV.", "Each mass is that of one parabolic band with as many electrons and the same conductivity or Seebeck coefficient.", "The values without an axis are for grains of all orientations side by side.", "While one sign of carrier conducts, the coefficient depends on how the relaxation time changes with energy, and not on its length. The second set of values has scattering in proportion to the density of states, which in doped crystals missed measurements by more, nearly always falling short, and sometimes had the wrong sign.", "Doping only moves the Fermi level in the static crystal's bands, which is crude at 10²¹ per cm³. Phonon drag and polarons are left out, and whether the crystal can be so doped or so heated isn't calculated.", "The remaining notes are on the crystal's structure and ground state.", "r²SCAN puts Cu's and Ag's filled d levels too high, so such a compound's gap is typically 0.6 to 1.1 eV too narrow, and can close."], "caution": "Some of these results are doubtful; see the notes after them.", "structure": {"cell": {"a": 7.002, "b": 7.135, "c": 9.988}, "sites": [["Cu", "4e", 0, 0.25, 0.6321], ["Co", "4c", 0.25, 0.25, 0.25], ["Sn", "4a", 0, 0, 0], ["S", "8h", 0, 0.0318, 0.2519], ["S", "8i", 0.2454, 0.25, 0.4804]], "relaxed_in": "r²SCAN", "starting_structure": "a calculated one from the Alexandria database"}, "values": {"seebeck_coefficient_microvolt_per_K": null}, "ground_state": {"method": "r²SCAN", "program": "dft", "energy_above_hull_meV_per_atom": 3, "magnetic_order": "none"}, "notes_on_the_results": {"notes": ["The fit to HSE06's levels misses by more than our check allows. So the figures are only a guide, and aren't counted as this crystal's values.", "The bands are r²SCAN's, corrected by a fit to HSE06's own levels at 60 k-points. Near the edges the fit misses a point that is left out of it by about 31 meV, on average.", "The bands have a gap of 1.39 eV, against a gap of 0.57 eV in r²SCAN with spin–orbit coupling.", "Within 0.3 eV of their bottom, the conduction bands have minima at Γ (one valley), at a point near k = (0.43, 0.51, 0) (4 valleys, 0.08 eV higher), at the zone-boundary point k = (0, 0, 1) (one valley, 0.08 eV higher), at the zone-boundary point k = (0.5, 0.5, 0) (2 valleys, 0.11 eV higher) and further off at other points. Here k is in the reciprocal axes of the conventional cell. Near the valence band's top the fit misses one of HSE06's own levels by 82 meV. Near the conduction band's bottom the fit misses one of HSE06's own levels by 27 meV, so a valley there may be only the fit's, and the electrons' masses and coefficients may be well off. Valleys with a barrier of under 15 meV between them count as one.", "The undoped values hang on the gap, and the coefficient above all on the assumption that electrons and holes have the same relaxation time. At 900 K they hold only for a perfect crystal, since a real one's defects can outnumber so few carriers. At 300 and 600 K the gap is too wide for the sums to give them.", "The highest power factor is sought among the dopings of 10¹⁷ to 10²¹ per cm³ that give the coefficient the carriers' own sign, and leave the Fermi level within 0.5 eV of the gap. At 900 K it is still rising at one of those limits. At 300 K its coefficient is under 100 μV/K in size, so the carriers' own conduction of heat would leave a poor thermoelectric."]}, "run_times": {"this_property": ["r²SCAN+SOC single point with band energies, 10 runs (14 atoms, 72 k-points): from 18 s (bands at 5 k-points) to 68 s (bands at 37 k-points) on 16 vCPUs, summing to 6.9 min.", "Gaussian-process model of a hybrid's correction to the bands, 5 runs: 1 to 3 s each on 4 vCPUs (AMD EPYC), summing to 10 s.", "HSE06+SOC single point with band energies, 4 runs (14 atoms, 16 k-points, light settings): from 2.6 min to 4.4 min (both of those: bands at 12 k-points) on 16 vCPUs (Intel Xeon), summing to 14 min.", "BoltzTraP2, band interpolation and Boltzmann transport (14 atoms, 12 bands, 355 irreducible k-points): 10 s on 4 vCPUs (AMD EPYC).", "BoltzTraP2, band interpolation and search for valleys (14 atoms, 12 bands, 355 irreducible k-points): 7 s on 4 vCPUs (AMD EPYC).", "Together these used 5.5 vCPU-hours."]}}